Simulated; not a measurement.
{"material": "amorphous PrYO₃ on Ge", "family": "amorphous insulators on silicon, germanium and other cubic channels", "design": {"channel": "Ge", "host": "Y", "guest": "Pr", "share": 0.5, "nitrogen": 0}, "what": "one periodic stack of amorphous PrYO₃ and Ge(001), with two interfaces", "formula": "Pr23Y23Ge88O85", "method": "A stack is periodic, with two abrupt interfaces on Ge(001), and has no native oxide, interlayer, hydrogen or fixed charge. The insulator has just enough extra anions to take the electrons of the faces' cut bonds. The insulator was melted and quenched between the faces by the learned potential PET-MAD, with every mass set to 25 u, under restraints that keep the channel whole, its back bonds free of anions, the anions apart and the film unpolarised. Then r²SCAN relaxed it for up to about eight steps at one k-point, with the channel's inner planes held, and lined up the two sides by the potentials at their atoms. The insulator's edges are medians over 6 cells of the glass alone, which PET-MAD quenched and r²SCAN relaxed. They are from PBE0 with 1/ε∞ of exact exchange, in one snapshot of PET-MAD's zero-point and 300 K vibrations. The channel's edges are HSE06's at r²SCAN's lattice, with the valence edge raised as spin–orbit coupling raises r²SCAN's. The code is our DFT code, but for the channel's lattice and spin–orbit shift and the glass's ε∞, which are VASP's.", "check_against_measurements": {"summary": "This method failed its check, against internal photoemission from one group on 12 channels and photoemission from seven groups on silicon. Between channels, a change in the insulator's conduction edge over the channel's valence edge was 0.68 eV off (root mean square), where 0.5 was allowed and predicting no change gives 0.70. A change of insulator was 0.69 eV off for electrons, against 0.64, and 0.87 for holes, against 0.92. Without silica, both were about twice as far off as predicting no change. Against internal photoemission, the conduction edges of insulators other than silica lay 0.5 eV too low on silicon, on average, and 0.5 eV too high on germanium. Barriers for holes were 0.7 eV too high on average, and Al₂O₃'s and HfO₂'s on silicon 0.9 to 2.3 eV too high. Nine of the alloy channels weren't compared, SiGe among them. The channel's gap, which the barrier for electrons subtracts, is unchecked, as are the density, the permittivity and the bonds.", "properties": {}}, "known_limit": "Where our DFT code holds a lanthanide's 4f shell in the core, it uses pslibrary's PAW files with an added f projector. That projector was set by agreement with VASP, so a repeat in VASP isn't wholly independent.", "caveats": ["The potential feels no long-range field, and it sets where the ions near the interface end up, and so the interface's dipole. Melting eight pairs again in r²SCAN moved their mean barriers by up to 0.7 eV, and the standard errors leave that out.", "A stack has a gap if r²SCAN gives it over 0.3 eV at its one k-point. The others are averaged in, and the mean is unsound if they are the majority.", "The learned potential treated Pr as La. DFT has Pr with its 4f shell in the core, so the edges leave out any 4f levels.", "By our own rule, a cell is partly crystallised if its cations' strongest Bragg peak is over half a perfect crystal's. Glassy ones have 0.15 to 0.4 of it, and some lie between.", "The hybrid's gaps of these glasses can miss those of real films by about 2 eV either way. Silica's is 9.9 eV against a measured 8.9 (Afanas'ev and Stesmans, 2000)."], "this_stack": {"electron_barrier_ev": 3.073, "hole_barrier_ev": 1.693, "r2scan_gap_at_one_k_point_ev": 0.04}, "mean_of_all_stacks": {"electron_barrier_ev": 2.658, "hole_barrier_ev": 2.106, "percent_with_a_gap": 90.0}, "partly_crystallised": false, "strongest_bragg_peak_of_the_cations": 0.233, "mean_atom_of_the_channel_faces": {"bonds_to_insulator_anions": 2.0, "bonds_to_insulator_cations": 0.0, "bonds_along_the_face": 0.0, "share_with_under_four_bonds": 0.062}, "largest_force_left_ev_angstrom": 0.243, "quench_ps": 13.8, "structure_from_learned_potential": {"lattice_angstrom": [[11.361, 0.0, 0.0], [0.0, 11.361, 0.0], [0.0, 0.0, 32.722]], "sites_fractional": [["Ge", 0.0223, 0.0241, 0.4407], ["Ge", 0.2503, 0.2335, 0.4373], ["Ge", 0.9894, 0.4694, 0.4407], ["Ge", 0.2764, 0.761, 0.4354], ["Ge", 0.4938, 0.9736, 0.4293], ["Ge", 0.7616, 0.2728, 0.4403], ["Ge", 0.5293, 0.5263, 0.4329], ["Ge", 0.7362, 0.7349, 0.4313], ["Ge", 0.1286, 0.3689, 0.3939], ["Ge", 0.3806, 0.1226, 0.3914], ["Ge", 0.1294, 0.878, 0.3956], ["Ge", 0.3817, 0.6266, 0.3901], ["Ge", 0.6327, 0.3784, 0.3915], ["Ge", 0.8759, 0.1287, 0.3963], ["Ge", 0.6278, 0.8664, 0.3859], ["Ge", 0.8873, 0.6199, 0.3951], ["Ge", 0.0001, 0.2491, 0.3492], ["Ge", 0.2499, 0.0007, 0.3486], ["Ge", 0.004, 0.752, 0.3506], ["Ge", 0.2499, 0.4987, 0.3495], ["Ge", 0.5037, 0.2526, 0.3489], ["Ge", 0.7547, 0.0039, 0.349], ["Ge", 0.4986, 0.7479, 0.3447], ["Ge", 0.7572, 0.5037, 0.3484], ["Ge", 0.125, 0.125, 0.3038], ["Ge", 0.375, 0.375, 0.3038], ["Ge", 0.125, 0.625, 0.3038], ["Ge", 0.375, 0.875, 0.3038], ["Ge", 0.625, 0.125, 0.3038], ["Ge", 0.875, 0.375, 0.3038], ["Ge", 0.625, 0.625, 0.3038], ["Ge", 0.875, 0.875, 0.3038], ["Ge", 0.0, 0.0, 0.2604], ["Ge", 0.25, 0.25, 0.2604], ["Ge", 0.0, 0.5, 0.2604], ["Ge", 0.25, 0.75, 0.2604], ["Ge", 0.5, 0.0, 0.2604], ["Ge", 0.75, 0.25, 0.2604], ["Ge", 0.5, 0.5, 0.2604], ["Ge", 0.75, 0.75, 0.2604], ["Ge", 0.125, 0.375, 0.217], ["Ge", 0.375, 0.125, 0.217], ["Ge", 0.125, 0.875, 0.217], ["Ge", 0.375, 0.625, 0.217], ["Ge", 0.625, 0.375, 0.217], ["Ge", 0.875, 0.125, 0.217], ["Ge", 0.625, 0.875, 0.217], ["Ge", 0.875, 0.625, 0.217], ["Ge", 0.0, 0.25, 0.1736], ["Ge", 0.25, 0.0, 0.1736], ["Ge", 0.0, 0.75, 0.1736], ["Ge", 0.25, 0.5, 0.1736], ["Ge", 0.5, 0.25, 0.1736], ["Ge", 0.75, 0.0, 0.1736], ["Ge", 0.5, 0.75, 0.1736], ["Ge", 0.75, 0.5, 0.1736], ["Ge", 0.125, 0.125, 0.1302], ["Ge", 0.375, 0.375, 0.1302], ["Ge", 0.125, 0.625, 0.1302], ["Ge", 0.375, 0.875, 0.1302], ["Ge", 0.625, 0.125, 0.1302], ["Ge", 0.875, 0.375, 0.1302], ["Ge", 0.625, 0.625, 0.1302], ["Ge", 0.875, 0.875, 0.1302], ["Ge", 0.006, 0.9943, 0.0854], ["Ge", 0.2457, 0.2565, 0.0879], ["Ge", 0.9962, 0.5028, 0.085], ["Ge", 0.255, 0.7478, 0.0841], ["Ge", 0.4977, 0.9974, 0.0872], ["Ge", 0.7513, 0.2579, 0.0847], ["Ge", 0.4994, 0.4987, 0.0846], ["Ge", 0.7578, 0.7428, 0.0859], ["Ge", 0.1164, 0.368, 0.0419], ["Ge", 0.3678, 0.128, 0.0478], ["Ge", 0.1301, 0.8685, 0.0385], ["Ge", 0.3732, 0.6147, 0.0389], ["Ge", 0.6295, 0.3893, 0.037], ["Ge", 0.8871, 0.1339, 0.0454], ["Ge", 0.6256, 0.8689, 0.0462], ["Ge", 0.856, 0.6031, 0.0377], ["Ge", 0.0013, 0.2429, 0.9933], ["Ge", 0.2332, 0.0335, 0.9987], ["Ge", 0.0085, 0.7202, 0.998], ["Ge", 0.2207, 0.5049, 0.9943], ["Ge", 0.5163, 0.2267, 0.0064], ["Ge", 0.7428, 0.0142, 0.0091], ["Ge", 0.52, 0.7332, 1.0], ["Ge", 0.6667, 0.5077, 0.9697], ["Pr", 0.6599, 0.3786, 0.8773], ["O", 0.4722, 0.4668, 0.4777], ["Y", 0.5594, 0.05, 0.7183], ["O", 0.5219, 0.2302, 0.7375], ["Pr", 0.0163, 0.9959, 0.6421], ["O", 0.4778, 0.2464, 0.9558], ["O", 0.3194, 0.0373, 0.954], ["O", 0.2285, 0.6913, 0.4795], ["O", 0.8866, 0.3279, 0.745], ["O", 0.334, 0.7867, 0.5531], ["O", 0.966, 0.6868, 0.5524], ["Pr", 0.7736, 0.5367, 0.6372], ["O", 0.2788, 0.2023, 0.8434], ["Pr", 0.0839, 0.6284, 0.6505], ["O", 0.0506, 0.8155, 0.6729], ["O", 0.4801, 0.0041, 0.7803], ["O", 0.78, 0.818, 0.4744], ["Y", 0.6777, 0.7297, 0.8977], ["Y", 0.713, 0.1817, 0.6421], ["O", 0.6762, 0.3672, 0.6613], ["O", 0.782, 0.1125, 0.8087], ["Y", 0.7988, 0.9217, 0.828], ["O", 0.1799, 0.1424, 0.6529], ["O", 0.3398, 0.0362, 0.53], ["Y", 0.8862, 0.1283, 0.7504], ["O", 0.7891, 0.9817, 0.9591], ["Pr", 0.1651, 0.0078, 0.8354], ["O", 0.6248, 0.1133, 0.9948], ["O", 0.1553, 0.4955, 0.7811], ["O", 0.4963, 0.7223, 0.877], ["O", 0.507, 0.2162, 0.8767], ["O", 0.3769, 0.737, 0.7966], ["O", 0.0409, 0.1658, 0.8003], ["O", 0.686, 0.5769, 0.8584], ["O", 0.5639, 0.0626, 0.647], ["O", 0.937, 0.0134, 0.872], ["O", 0.1284, 0.4736, 0.6916], ["O", 0.5656, 0.0121, 0.4749], ["O", 0.5539, 0.8379, 0.7191], ["Pr", 0.478, 0.1783, 0.535], ["O", 0.7366, 0.1342, 0.7068], ["O", 0.9052, 0.5925, 0.6875], ["O", 0.2121, 0.9609, 0.7644], ["O", 0.7075, 0.7252, 0.6613], ["Y", 0.3647, 0.8516, 0.741], ["O", 0.7687, 0.2122, 0.9018], ["O", 0.5878, 0.7332, 0.5473], ["O", 0.6503, 0.6692, 0.9742], ["O", 0.8646, 0.401, 0.8533], ["Y", 0.1549, 0.3166, 0.8128], ["O", 0.5173, 0.5389, 0.7303], ["O", 0.1352, 0.9278, 0.9067], ["O", 0.7951, 0.8793, 0.5591], ["Pr", 0.3133, 0.4695, 0.7254], ["O", 0.1081, 0.8094, 0.8247], ["O", 0.9528, 0.6652, 0.7697], ["O", 0.3583, 0.5081, 0.8481], ["O", 0.8664, 0.3812, 0.4591], ["Y", 0.8596, 0.5883, 0.8264], ["O", 0.6658, 0.7837, 0.8021], ["O", 0.7876, 0.5227, 0.5553], ["Y", 0.4994, 0.8723, 0.83], ["O", 0.582, 0.0082, 0.5558], ["Y", 0.9976, 0.4952, 0.5539], ["Pr", 0.2736, 0.4738, 0.5148], ["Pr", 0.1388, 0.7853, 0.5404], ["Pr", 0.665, 0.8891, 0.6155], ["O", 0.1038, 0.6045, 0.9764], ["O", 0.6968, 0.2366, 0.4882], ["O", 0.9818, 0.4691, 0.6178], ["Pr", 0.6247, 0.0903, 0.917], ["Y", 0.5083, 0.6842, 0.6803], ["O", 0.5502, 0.5596, 0.6286], ["Y", 0.9838, 0.4912, 0.7377], ["Y", 0.3883, 0.5819, 0.9072], ["O", 0.1304, 0.3233, 0.5563], ["O", 0.3755, 0.2134, 0.5954], ["O", 0.063, 0.494, 0.4866], ["Y", 0.4953, 0.3748, 0.622], ["O", 0.3932, 0.8637, 0.4531], ["O", 0.4436, 0.4622, 0.56], ["O", 0.1008, 0.1118, 0.9791], ["Pr", 0.9887, 0.4363, 0.9112], ["Pr", 0.7589, 0.7379, 0.7368], ["O", 0.972, 0.7987, 0.9529], ["O", 0.1388, 0.1285, 0.4541], ["Y", 0.9747, 0.9959, 0.9357], ["Pr", 0.545, 0.5873, 0.8042], ["Pr", 0.0482, 0.8411, 0.747], ["O", 0.2661, 0.2719, 0.7586], ["O", 0.299, 0.27, 0.4872], ["Pr", 0.6374, 0.4239, 0.5269], ["O", 0.6493, 0.9208, 0.8752], ["O", 0.3179, 0.6941, 0.703], ["Pr", 0.1773, 0.3317, 0.6277], ["O", 0.3404, 0.4027, 0.659], ["O", 0.7431, 0.5546, 0.7698], ["Y", 0.2206, 0.6365, 0.8252], ["O", 0.4322, 0.7706, 0.9585], ["O", 0.5831, 0.3775, 0.8084], ["O", 0.3616, 0.0149, 0.6972], ["O", 0.0292, 0.0482, 0.7132], ["Y", 0.901, 0.2003, 0.8511], ["O", 0.6253, 0.2848, 0.5781], ["O", 0.0402, 0.5763, 0.8638], ["O", 0.1829, 0.5813, 0.5686], ["Y", 0.0437, 0.7582, 0.8869], ["Pr", 0.7613, 0.0117, 0.5121], ["Y", 0.4651, 0.8839, 0.5212], ["Pr", 0.1569, 0.1249, 0.5322], ["Y", 0.3173, 0.8686, 0.9157], ["O", 0.8673, 0.9119, 0.7632], ["Pr", 0.4564, 0.2061, 0.8042], ["O", 0.4713, 0.8107, 0.6267], ["O", 0.2395, 0.7007, 0.8932], ["O", 0.8539, 0.7559, 0.8662], ["Y", 0.2096, 0.1168, 0.7225], ["Y", 0.7826, 0.7117, 0.5319], ["O", 0.1248, 0.9721, 0.5791], ["Pr", 0.6733, 0.3667, 0.739], ["O", 0.8311, 0.049, 0.6218], ["O", 0.2661, 0.4468, 0.9465], ["O", 0.5514, 0.4896, 0.9333], ["O", 0.9811, 0.0051, 0.4923], ["Pr", 0.3212, 0.2357, 0.9105], ["O", 0.7936, 0.484, 0.9409], ["O", 0.3586, 0.9661, 0.8632], ["O", 0.645, 0.6213, 0.4558], ["Pr", 0.3633, 0.0225, 0.6275], ["O", 0.0765, 0.2837, 0.8812], ["Y", 0.4466, 0.6584, 0.5827]]}, "structure_after_r2scan": {"lattice_angstrom": [[11.361, 0.0, 0.0], [0.0, 11.361, 0.0], [0.0, 0.0, 32.722]], "sites_fractional": [["Ge", 0.0192, 0.0278, 0.4421], ["Ge", 0.2455, 0.2291, 0.4395], ["Ge", 0.9923, 0.4702, 0.4411], ["Ge", 0.2622, 0.7736, 0.4319], ["Ge", 0.4907, 0.974, 0.4274], ["Ge", 0.7594, 0.2785, 0.4411], ["Ge", 0.5198, 0.5271, 0.4344], ["Ge", 0.7278, 0.7372, 0.4305], ["Ge", 0.1281, 0.3674, 0.3942], ["Ge", 0.3775, 0.1257, 0.3917], ["Ge", 0.123, 0.8888, 0.3922], ["Ge", 0.3719, 0.6275, 0.3912], ["Ge", 0.6282, 0.3826, 0.392], ["Ge", 0.8726, 0.1307, 0.3971], ["Ge", 0.6249, 0.8683, 0.384], ["Ge", 0.8862, 0.6232, 0.3966], ["Ge", 0.9993, 0.248, 0.3494], ["Ge", 0.2505, 0.0047, 0.3474], ["Ge", 0.0018, 0.7526, 0.35], ["Ge", 0.2483, 0.4968, 0.3491], ["Ge", 0.5033, 0.2531, 0.3489], ["Ge", 0.755, 0.0044, 0.3484], ["Ge", 0.4947, 0.7445, 0.3451], ["Ge", 0.7574, 0.5047, 0.3491], ["Ge", 0.125, 0.125, 0.3038], ["Ge", 0.375, 0.375, 0.3038], ["Ge", 0.125, 0.625, 0.3038], ["Ge", 0.375, 0.875, 0.3038], ["Ge", 0.625, 0.125, 0.3038], ["Ge", 0.875, 0.375, 0.3038], ["Ge", 0.625, 0.625, 0.3038], ["Ge", 0.875, 0.875, 0.3038], ["Ge", 0.0, 0.0, 0.2604], ["Ge", 0.25, 0.25, 0.2604], ["Ge", 0.0, 0.5, 0.2604], ["Ge", 0.25, 0.75, 0.2604], ["Ge", 0.5, 0.0, 0.2604], ["Ge", 0.75, 0.25, 0.2604], ["Ge", 0.5, 0.5, 0.2604], ["Ge", 0.75, 0.75, 0.2604], ["Ge", 0.125, 0.375, 0.217], ["Ge", 0.375, 0.125, 0.217], ["Ge", 0.125, 0.875, 0.217], ["Ge", 0.375, 0.625, 0.217], ["Ge", 0.625, 0.375, 0.217], ["Ge", 0.875, 0.125, 0.217], ["Ge", 0.625, 0.875, 0.217], ["Ge", 0.875, 0.625, 0.217], ["Ge", 0.0, 0.25, 0.1736], ["Ge", 0.25, 0.0, 0.1736], ["Ge", 0.0, 0.75, 0.1736], ["Ge", 0.25, 0.5, 0.1736], ["Ge", 0.5, 0.25, 0.1736], ["Ge", 0.75, 0.0, 0.1736], ["Ge", 0.5, 0.75, 0.1736], ["Ge", 0.75, 0.5, 0.1736], ["Ge", 0.125, 0.125, 0.1302], ["Ge", 0.375, 0.375, 0.1302], ["Ge", 0.125, 0.625, 0.1302], ["Ge", 0.375, 0.875, 0.1302], ["Ge", 0.625, 0.125, 0.1302], ["Ge", 0.875, 0.375, 0.1302], ["Ge", 0.625, 0.625, 0.1302], ["Ge", 0.875, 0.875, 0.1302], ["Ge", 0.0023, 0.9972, 0.0863], ["Ge", 0.2461, 0.2566, 0.0879], ["Ge", 0.996, 0.4999, 0.0851], ["Ge", 0.2529, 0.7482, 0.0855], ["Ge", 0.497, 0.9985, 0.0866], ["Ge", 0.7494, 0.2583, 0.0841], ["Ge", 0.4991, 0.4962, 0.0855], ["Ge", 0.7492, 0.7478, 0.0857], ["Ge", 0.1157, 0.3669, 0.0418], ["Ge", 0.3673, 0.1289, 0.0463], ["Ge", 0.1255, 0.8704, 0.0408], ["Ge", 0.3685, 0.6121, 0.042], ["Ge", 0.6237, 0.3878, 0.0351], ["Ge", 0.8874, 0.1358, 0.0449], ["Ge", 0.6192, 0.8699, 0.0427], ["Ge", 0.862, 0.6157, 0.0401], ["Ge", 0.004, 0.2418, 0.9918], ["Ge", 0.2292, 0.0276, 0.0003], ["Ge", 0.0086, 0.7276, 0.9977], ["Ge", 0.2176, 0.5098, 0.9963], ["Ge", 0.5136, 0.2227, 0.0023], ["Ge", 0.7444, 0.0149, 0.008], ["Ge", 0.5037, 0.7279, 1.0], ["Ge", 0.6551, 0.5071, 0.9666], ["Pr", 0.6384, 0.3735, 0.8725], ["O", 0.4684, 0.4661, 0.4796], ["Y", 0.5357, 0.0459, 0.7153], ["O", 0.4991, 0.2278, 0.7322], ["Pr", 0.0005, 0.9878, 0.6408], ["O", 0.4757, 0.2285, 0.951], ["O", 0.3146, 0.0089, 0.9565], ["O", 0.1782, 0.7267, 0.472], ["O", 0.8636, 0.3234, 0.7433], ["O", 0.3383, 0.7369, 0.5353], ["O", 0.9615, 0.6766, 0.5394], ["Pr", 0.7606, 0.535, 0.6368], ["O", 0.2603, 0.1928, 0.8385], ["Pr", 0.0797, 0.6233, 0.6506], ["O", 0.033, 0.8092, 0.6715], ["O", 0.4574, 0.0024, 0.7784], ["O", 0.7618, 0.82, 0.4744], ["Y", 0.6579, 0.7267, 0.8959], ["Y", 0.6944, 0.1748, 0.6406], ["O", 0.6635, 0.3641, 0.6599], ["O", 0.7647, 0.1029, 0.8059], ["Y", 0.7837, 0.9148, 0.8261], ["O", 0.1514, 0.1373, 0.6516], ["O", 0.3353, 0.007, 0.5242], ["Y", 0.8635, 0.1211, 0.7473], ["O", 0.7908, 0.9849, 0.9577], ["Pr", 0.1413, 0.0047, 0.8328], ["O", 0.626, 0.1123, 0.9932], ["O", 0.14, 0.4888, 0.7791], ["O", 0.4693, 0.7378, 0.8814], ["O", 0.5057, 0.198, 0.8711], ["O", 0.361, 0.7418, 0.7974], ["O", 0.0246, 0.1584, 0.7956], ["O", 0.6582, 0.5759, 0.8566], ["O", 0.5441, 0.0545, 0.6437], ["O", 0.9272, 0.0099, 0.8681], ["O", 0.1097, 0.4598, 0.6905], ["O", 0.5616, 0.0106, 0.4732], ["O", 0.5306, 0.8318, 0.7177], ["Pr", 0.4734, 0.1574, 0.5328], ["O", 0.7136, 0.1273, 0.7049], ["O", 0.8901, 0.591, 0.687], ["O", 0.1898, 0.9556, 0.7631], ["O", 0.6855, 0.7232, 0.6601], ["Y", 0.3433, 0.8484, 0.7411], ["O", 0.7643, 0.2194, 0.8999], ["O", 0.5877, 0.7318, 0.5519], ["O", 0.6327, 0.6677, 0.9724], ["O", 0.8403, 0.3988, 0.8486], ["Y", 0.1367, 0.31, 0.811], ["O", 0.4924, 0.5342, 0.7284], ["O", 0.1269, 0.9268, 0.9027], ["O", 0.7952, 0.8692, 0.56], ["Pr", 0.2941, 0.4541, 0.7243], ["O", 0.0891, 0.8039, 0.8221], ["O", 0.9321, 0.6594, 0.7689], ["O", 0.3499, 0.5129, 0.8438], ["O", 0.8656, 0.3859, 0.4586], ["Y", 0.8354, 0.5869, 0.8244], ["O", 0.6432, 0.7817, 0.8022], ["O", 0.7753, 0.5189, 0.5572], ["Y", 0.4846, 0.8782, 0.8301], ["O", 0.5781, 0.994, 0.5526], ["Y", 0.9872, 0.4929, 0.5531], ["Pr", 0.2668, 0.4573, 0.5215], ["Pr", 0.1388, 0.7766, 0.5402], ["Pr", 0.6485, 0.8833, 0.6125], ["O", 0.102, 0.6104, 0.98], ["O", 0.6934, 0.2393, 0.4884], ["O", 0.9674, 0.4679, 0.6169], ["Pr", 0.6303, 0.0883, 0.9161], ["Y", 0.4832, 0.6801, 0.6797], ["O", 0.5335, 0.5542, 0.6301], ["Y", 0.9644, 0.4866, 0.7365], ["Y", 0.3713, 0.5719, 0.9056], ["O", 0.1275, 0.331, 0.5564], ["O", 0.333, 0.1827, 0.5838], ["O", 0.0722, 0.4838, 0.4861], ["Y", 0.4838, 0.3736, 0.624], ["O", 0.3929, 0.8591, 0.4483], ["O", 0.4359, 0.4536, 0.562], ["O", 0.1035, 0.1104, 0.9777], ["Pr", 0.9629, 0.4272, 0.9062], ["Pr", 0.7388, 0.7343, 0.7341], ["O", 0.9732, 0.8034, 0.9525], ["O", 0.1358, 0.127, 0.4576], ["Y", 0.9739, 0.0006, 0.9321], ["Pr", 0.5226, 0.5881, 0.8009], ["Pr", 0.0263, 0.8357, 0.7448], ["O", 0.2502, 0.2664, 0.7564], ["O", 0.3027, 0.2627, 0.4884], ["Pr", 0.626, 0.4142, 0.5295], ["O", 0.6388, 0.9198, 0.8747], ["O", 0.2912, 0.6879, 0.7019], ["Pr", 0.1486, 0.3289, 0.6297], ["O", 0.3225, 0.3863, 0.6568], ["O", 0.7192, 0.5527, 0.7672], ["Y", 0.2025, 0.6324, 0.823], ["O", 0.401, 0.7493, 0.9615], ["O", 0.5627, 0.373, 0.8051], ["O", 0.3373, 0.0084, 0.6961], ["O", 0.0061, 0.0386, 0.7108], ["Y", 0.8831, 0.1971, 0.8464], ["O", 0.6041, 0.2712, 0.5786], ["O", 0.0188, 0.572, 0.8616], ["O", 0.1673, 0.5858, 0.5755], ["Y", 0.0265, 0.7545, 0.8844], ["Pr", 0.758, 0.003, 0.512], ["Y", 0.4634, 0.8662, 0.5164], ["Pr", 0.1727, 0.1207, 0.5386], ["Y", 0.3081, 0.8511, 0.9135], ["O", 0.8438, 0.9042, 0.7601], ["Pr", 0.4362, 0.2043, 0.7996], ["O", 0.4386, 0.8089, 0.6229], ["O", 0.2198, 0.6907, 0.8903], ["O", 0.835, 0.7509, 0.8654], ["Y", 0.1857, 0.1105, 0.7214], ["Y", 0.7764, 0.7061, 0.5308], ["O", 0.1388, 0.9572, 0.5831], ["Pr", 0.6527, 0.3654, 0.7369], ["O", 0.8137, 0.0448, 0.6202], ["O", 0.2649, 0.4583, 0.9493], ["O", 0.5416, 0.4828, 0.9308], ["O", 0.9691, 0.0029, 0.492], ["Pr", 0.3272, 0.1691, 0.9038], ["O", 0.785, 0.4935, 0.9393], ["O", 0.3513, 0.9815, 0.8681], ["O", 0.6333, 0.6269, 0.4543], ["Pr", 0.3393, 0.0059, 0.6261], ["O", 0.0503, 0.2731, 0.8754], ["Y", 0.4393, 0.6525, 0.5817]]}, "definitions": "The barrier for holes is the channel's valence edge less the insulator's, and that for electrons is the insulator's conduction edge less the channel's. By our own rule, the glass's valence edge passes over one filled level for every 20 anions, which in oxides usually puts it 0.2 to 0.7 eV under the highest, and with nitrogen can put it further. Its conduction edge passes over up to as many empty levels that are spread over fewer than ten atoms.", "run_times": ["r²SCAN and HSE06 on the channel's crystal in our DFT code (8 atoms): 44 s on 16 vCPUs (Intel Xeon).", "melt, quench and vibrations of the glass with PET-MAD, 6 runs (95 atoms): 1,879 to 1,915 s each on 4 vCPUs (AMD EPYC).", "r²SCAN relaxation of the glass in our DFT code, 6 runs (95 atoms): 164 to 748 s each on 16 vCPUs (AMD EPYC, Intel Xeon).", "levels of the glass in our DFT code, once with HSE06 and twice with dielectric-dependent PBE0, 6 runs (95 atoms): 259 to 414 s each on 16 vCPUs (AMD EPYC).", "melt and quench of the insulator on the channel with PET-MAD, 10 runs (219 atoms): 438 to 1,446 s each on 16 vCPUs (AMD EPYC, Intel Xeon).", "r²SCAN relaxation of the stack in our DFT code, 10 runs (219 atoms): 310 to 546 s each on 16 vCPUs (AMD EPYC, Intel Xeon)."]}